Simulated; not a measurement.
{"material": "amorphous Ge₀.₆Al₀.₄O₁.₃₁N₀.₃₃ on 4H-SiC", "family": "amorphous insulators on GaN and silicon carbide", "design": {"channel": "4H-SiC", "host": "Ge", "guest": "Al", "share": 0.4, "nitrogen": 0.2}, "what": "one cell of amorphous Ge₀.₆Al₀.₄O₁.₃₁N₀.₃₃", "formula": "Al18Ge27N14O60", "method": "Quenched from the melt with the learned potential PET-MAD, which also gave the vibrations, and relaxed with its cell in r²SCAN (our DFT code). The gap with vibrations is from one snapshot, so its difference from the gap at rest is noisy. A gap is at Γ. It passes over one filled level for every 20 anions, and up to as many empty ones that are spread over fewer than ten atoms. The optical permittivity is from r²SCAN in VASP.", "check_against_measurements": {"summary": "Barriers for holes were compared with 18 photoemission values from three groups, mostly of simple oxides on GaN. A change of insulator within one group's values was 0.63 eV off, against 1.03 eV for predicting no change, but among the metal oxides alone it was hardly better than predicting no change. Barriers for electrons failed the same check (1.6 eV off, no better than no change), and oxynitrides, the interface's own dipole and the other properties are unchecked.", "properties": {"barrier for holes": {"bar": "missed, with an error in a change of 0.63 eV, where 0.5 was allowed and predicting no change gives 1.03", "least_change_taken_as_resolved": "0.65 eV"}}, "failed": {"barrier for electrons": "an error in a change of 1.63 eV, against a bar of 0.50 and 1.60 for predicting no change"}}, "known_limit": "Against 12 measured cases on GaN and SiC, ten of this method's conduction edges were within about 0.8 eV, as often high as low. MgO's was about 3 eV too low, and that of an oxide of Al and Ti 1.5 eV too high. So a change in the barrier for electrons between insulators was no better than predicting none.", "caveats": ["By our own rule, a cell is partly crystallised if its cations' strongest Bragg peak is over half a perfect crystal's. Glassy ones have 0.15 to 0.4 of it, and some lie between.", "The hybrid's gaps of these glasses can miss those of real films by about 2 eV either way. Silica's is 9.9 eV against a measured 8.9 (Afanas'ev and Stesmans, 2000), and MgO's barriers on GaN are 2.3 eV for holes and 0.1 for electrons, against a measured 1.2 and 2.8 (Supardan and colleagues, 2019)."], "quench_ps": 15.3, "partly_crystallised": false, "density_g_cm3": 3.412, "optical_permittivity_zz": 2.746, "gap_ev": {"r2scan": 3.038, "hse06": 4.095, "dielectric_dependent_pbe0": 5.941, "dielectric_dependent_pbe0_with_vibrations": 5.755}, "cations": {"Al": {"anions_around": 4.056, "median_bond_angstrom": 1.817}, "Ge": {"anions_around": 4.037, "median_bond_angstrom": 1.779}}, "largest_force_left_ev_angstrom": 0.027, "structure_from_learned_potential": {"lattice_angstrom": [[12.111, 0.0, 0.0], [0.0, 12.111, 0.0], [0.0, 0.0, 12.111]], "sites_fractional": [["O", 0.4964, 0.3305, 0.4576], ["Al", 0.1687, 0.3856, 0.469], ["Ge", 0.0406, 0.9324, 0.2122], ["Al", 0.7327, 0.8804, 0.7503], ["Ge", 0.9228, 0.7493, 0.0581], ["O", 0.4568, 0.4865, 0.9949], ["O", 0.2192, 0.4065, 0.0108], ["O", 0.6036, 0.9598, 0.7351], ["O", 0.1761, 0.5237, 0.7198], ["Ge", 0.0275, 0.5949, 0.24], ["N", 0.894, 0.3061, 0.6388], ["Ge", 0.7948, 0.1982, 0.6027], ["O", 0.2887, 0.4443, 0.3937], ["N", 0.6091, 0.1283, 0.9271], ["Ge", 0.2328, 0.1798, 0.3578], ["Ge", 0.8676, 0.7677, 0.3129], ["O", 0.617, 0.9053, 0.0258], ["Al", 0.1638, 0.7512, 0.4078], ["N", 0.2105, 0.3147, 0.6028], ["Ge", 0.1593, 0.9821, 0.4323], ["O", 0.0996, 0.3209, 0.8253], ["N", 0.8597, 0.2779, 0.2044], ["O", 0.2937, 0.6883, 0.4383], ["O", 0.4339, 0.2737, 0.9977], ["O", 0.6657, 0.3727, 0.3133], ["N", 0.3368, 0.6003, 0.8715], ["Ge", 0.3621, 0.1516, 0.0103], ["O", 0.4515, 0.9823, 0.3263], ["Ge", 0.6658, 0.7793, 0.9767], ["N", 0.9369, 0.64, 0.348], ["O", 0.6805, 0.186, 0.6955], ["O", 0.4943, 0.816, 0.5452], ["Ge", 0.2779, 0.6276, 0.7339], ["O", 0.8848, 0.5528, 0.5802], ["O", 0.5741, 0.1474, 0.3397], ["O", 0.9818, 0.7964, 0.9356], ["O", 0.0275, 0.2719, 0.066], ["O", 0.1398, 0.9356, 0.1033], ["Al", 0.5377, 0.0175, 0.0009], ["Ge", 0.9906, 0.0276, 0.6223], ["O", 0.1892, 0.7455, 0.732], ["O", 0.807, 0.4935, 0.1673], ["Ge", 0.2057, 0.3833, 0.732], ["Ge", 0.2005, 0.1669, 0.6318], ["Ge", 0.3231, 0.4572, 0.9292], ["O", 0.3829, 0.903, 0.73], ["Al", 0.4234, 0.6915, 0.5132], ["Al", 0.9835, 0.5902, 0.4867], ["Ge", 0.4965, 0.5863, 0.2817], ["O", 0.8364, 0.0823, 0.0504], ["O", 0.3661, 0.6209, 0.2349], ["O", 0.6815, 0.43, 0.6304], ["O", 0.0139, 0.0163, 0.9203], ["Al", 0.528, 0.4475, 0.1187], ["O", 0.8045, 0.4789, 0.7922], ["N", 0.0633, 0.1386, 0.684], ["Ge", 0.7434, 0.3622, 0.1933], ["Al", 0.8776, 0.0795, 0.9171], ["O", 0.3259, 0.3693, 0.813], ["O", 0.0311, 0.0138, 0.483], ["O", 0.2392, 0.1025, 0.5005], ["O", 0.5003, 0.0425, 0.5542], ["Al", 0.5792, 0.2714, 0.9604], ["Al", 0.0523, 0.8869, 0.8491], ["O", 0.5775, 0.5755, 0.7951], ["Al", 0.9835, 0.2494, 0.7524], ["Ge", 0.6175, 0.2764, 0.4097], ["N", 0.9304, 0.8341, 0.1866], ["O", 0.0582, 0.4567, 0.2261], ["O", 0.7162, 0.7795, 0.8443], ["O", 0.7867, 0.0023, 0.8232], ["Ge", 0.8297, 0.4425, 0.6494], ["O", 0.4014, 0.033, 0.9263], ["Ge", 0.6604, 0.4577, 0.7732], ["O", 0.1117, 0.87, 0.3317], ["Ge", 0.1442, 0.0258, 0.9918], ["Al", 0.3145, 0.9989, 0.8088], ["N", 0.7756, 0.7042, 0.0499], ["O", 0.1536, 0.6505, 0.2944], ["O", 0.7342, 0.7189, 0.2805], ["O", 0.5079, 0.6142, 0.4203], ["O", 0.6301, 0.3431, 0.0886], ["Ge", 0.1142, 0.8061, 0.6244], ["O", 0.1965, 0.9388, 0.8806], ["Al", 0.9769, 0.3616, 0.1655], ["Al", 0.9096, 0.1501, 0.1468], ["O", 0.9933, 0.0662, 0.2267], ["Al", 0.3995, 0.3562, 0.353], ["N", 0.0248, 0.8971, 0.6982], ["Al", 0.4483, 0.1112, 0.2589], ["O", 0.0674, 0.7143, 0.5203], ["O", 0.2909, 0.1167, 0.7319], ["O", 0.2022, 0.0474, 0.3082], ["O", 0.6796, 0.9558, 0.4218], ["Ge", 0.5519, 0.016, 0.4216], ["O", 0.8784, 0.8631, 0.4204], ["O", 0.2054, 0.8681, 0.5178], ["Ge", 0.7299, 0.6232, 0.1698], ["O", 0.7636, 0.8409, 0.6183], ["O", 0.9986, 0.6317, 0.1017], ["O", 0.4559, 0.0851, 0.1136], ["N", 0.3554, 0.2233, 0.2947], ["Ge", 0.6643, 0.0902, 0.7986], ["O", 0.4601, 0.431, 0.2452], ["N", 0.8454, 0.0537, 0.5896], ["Al", 0.1364, 0.2927, 0.9733], ["O", 0.8958, 0.2016, 0.8512], ["O", 0.6022, 0.3586, 0.8542], ["Al", 0.2749, 0.5805, 0.3375], ["O", 0.534, 0.7136, 0.9777], ["O", 0.1312, 0.2737, 0.3837], ["O", 0.73, 0.223, 0.4764], ["Ge", 0.4887, 0.9232, 0.6385], ["O", 0.0863, 0.4967, 0.4705], ["Ge", 0.7903, 0.9324, 0.5121], ["Ge", 0.4852, 0.6078, 0.8985], ["N", 0.5917, 0.5759, 0.1688], ["O", 0.3814, 0.6328, 0.6385], ["N", 0.2143, 0.1574, 0.9991]]}, "structure_after_r2scan": {"lattice_angstrom": [[12.295, -0.081, -0.2], [-0.081, 12.215, 0.16], [-0.2, 0.16, 11.682]], "sites_fractional": [["O", 0.4968, 0.334, 0.4572], ["Al", 0.1646, 0.3886, 0.4581], ["Ge", 0.0315, 0.9318, 0.2073], ["Al", 0.7295, 0.8848, 0.755], ["Ge", 0.9106, 0.7502, 0.0537], ["O", 0.4707, 0.4758, 0.998], ["O", 0.2318, 0.3939, 0.0216], ["O", 0.6002, 0.9594, 0.7439], ["O", 0.1759, 0.5232, 0.7114], ["Ge", 0.0223, 0.5953, 0.2356], ["N", 0.8932, 0.3081, 0.6363], ["Ge", 0.7972, 0.1974, 0.601], ["O", 0.283, 0.4474, 0.3865], ["N", 0.6076, 0.1281, 0.9324], ["Ge", 0.2249, 0.181, 0.3455], ["Ge", 0.867, 0.7694, 0.3158], ["O", 0.6094, 0.9027, 0.0308], ["Al", 0.1642, 0.751, 0.4046], ["N", 0.2047, 0.3158, 0.5968], ["Ge", 0.1581, 0.9817, 0.4264], ["O", 0.101, 0.3216, 0.8289], ["N", 0.8806, 0.2797, 0.2257], ["O", 0.2941, 0.6921, 0.4322], ["O", 0.4374, 0.2726, 0.9919], ["O", 0.6629, 0.3677, 0.2995], ["N", 0.3407, 0.5857, 0.8763], ["Ge", 0.364, 0.1515, 0.002], ["O", 0.4435, 0.985, 0.3286], ["Ge", 0.6564, 0.7788, 0.9809], ["N", 0.9393, 0.6434, 0.3479], ["O", 0.6844, 0.1815, 0.6925], ["O", 0.495, 0.8174, 0.5456], ["Ge", 0.2773, 0.6251, 0.7384], ["O", 0.8943, 0.5544, 0.5929], ["O", 0.5634, 0.1524, 0.3407], ["O", 0.9642, 0.802, 0.9272], ["O", 0.0475, 0.2553, 0.098], ["O", 0.1318, 0.9319, 0.1016], ["Al", 0.5345, 0.0168, 0.0061], ["Ge", 0.9928, 0.029, 0.6158], ["O", 0.1915, 0.7425, 0.7398], ["O", 0.8078, 0.5013, 0.1827], ["Ge", 0.2032, 0.3843, 0.7305], ["Ge", 0.1967, 0.1696, 0.6306], ["Ge", 0.335, 0.4413, 0.9367], ["O", 0.3797, 0.8989, 0.7289], ["Al", 0.4223, 0.6943, 0.5129], ["Al", 0.9862, 0.5891, 0.4911], ["Ge", 0.49, 0.5882, 0.2755], ["O", 0.8438, 0.09, 0.0549], ["O", 0.3623, 0.6238, 0.2219], ["O", 0.6849, 0.4358, 0.6204], ["O", 0.0144, 0.0169, 0.9165], ["Al", 0.5479, 0.4397, 0.1297], ["O", 0.7997, 0.4707, 0.7993], ["N", 0.0621, 0.1411, 0.681], ["Ge", 0.767, 0.3628, 0.1991], ["Al", 0.8815, 0.08, 0.9186], ["O", 0.3242, 0.3627, 0.8112], ["O", 0.0338, 0.0189, 0.4738], ["O", 0.2288, 0.1135, 0.4927], ["O", 0.5037, 0.0421, 0.557], ["Al", 0.5825, 0.2722, 0.9586], ["Al", 0.0472, 0.8883, 0.849], ["O", 0.5806, 0.573, 0.7956], ["Al", 0.9872, 0.2504, 0.7516], ["Ge", 0.6132, 0.2797, 0.4074], ["N", 0.921, 0.8368, 0.1828], ["O", 0.0643, 0.4633, 0.2213], ["O", 0.7089, 0.7799, 0.8469], ["O", 0.7852, 0.0048, 0.8276], ["Ge", 0.8304, 0.4422, 0.6528], ["O", 0.4008, 0.0311, 0.9237], ["Ge", 0.6576, 0.4563, 0.7677], ["O", 0.1085, 0.8702, 0.3299], ["Ge", 0.1458, 0.0259, 0.9892], ["Al", 0.3118, 0.9916, 0.8064], ["N", 0.7669, 0.7044, 0.0559], ["O", 0.1499, 0.6539, 0.2891], ["O", 0.7334, 0.7187, 0.294], ["O", 0.4991, 0.6152, 0.4197], ["O", 0.6464, 0.3436, 0.0836], ["Ge", 0.1176, 0.8059, 0.6268], ["O", 0.1933, 0.9372, 0.8794], ["Al", 0.0239, 0.3311, 0.2262], ["Al", 0.9233, 0.1592, 0.1486], ["O", 0.9966, 0.0642, 0.2339], ["Al", 0.3947, 0.3605, 0.352], ["N", 0.0279, 0.897, 0.692], ["Al", 0.4371, 0.1156, 0.2617], ["O", 0.0761, 0.7092, 0.5227], ["O", 0.2894, 0.1111, 0.7275], ["O", 0.206, 0.0472, 0.2989], ["O", 0.6789, 0.9642, 0.4113], ["Ge", 0.551, 0.0171, 0.4209], ["O", 0.8777, 0.8655, 0.424], ["O", 0.2072, 0.8707, 0.5194], ["Ge", 0.7279, 0.6231, 0.1823], ["O", 0.7557, 0.8494, 0.6191], ["O", 0.9941, 0.6389, 0.0941], ["O", 0.4532, 0.0879, 0.1153], ["N", 0.3474, 0.2296, 0.2917], ["Ge", 0.6621, 0.0898, 0.8031], ["O", 0.4575, 0.434, 0.2428], ["N", 0.8499, 0.0573, 0.5818], ["Al", 0.1392, 0.2885, 0.9866], ["O", 0.9038, 0.2031, 0.8542], ["O", 0.5948, 0.3505, 0.8378], ["Al", 0.2729, 0.5872, 0.3271], ["O", 0.5272, 0.7126, 0.9736], ["O", 0.1204, 0.2819, 0.3507], ["O", 0.7283, 0.2259, 0.4712], ["Ge", 0.4876, 0.9212, 0.6422], ["O", 0.0747, 0.4881, 0.4655], ["Ge", 0.7884, 0.9374, 0.5078], ["Ge", 0.4875, 0.5994, 0.8993], ["N", 0.592, 0.577, 0.1723], ["O", 0.3792, 0.6379, 0.6428], ["N", 0.2182, 0.1547, 0.9955]]}, "run_times": ["r²SCAN and HSE06 on the channel's crystal in our DFT code (8 atoms): 8 s on 16 vCPUs (Intel Xeon).", "melt, quench and vibrations of the glass with PET-MAD, 6 runs (119 atoms): 2,184 to 2,567 s each on 4 vCPUs (AMD EPYC).", "r²SCAN relaxation of the glass in our DFT code, 6 runs (119 atoms): 237 to 521 s each on 16 vCPUs (Intel Xeon).", "levels of the glass in our DFT code, once with HSE06 and twice with dielectric-dependent PBE0, 6 runs (119 atoms): 256 to 928 s each on 16 vCPUs (AMD EPYC, Intel Xeon).", "melt and quench of the insulator on the channel with PET-MAD, 10 runs (292 atoms): 1,100 to 2,291 s each on 16 vCPUs (AMD EPYC).", "r²SCAN relaxation of the stack in our DFT code, 10 runs (388 atoms): 215 to 598 s each on 16 vCPUs (AMD EPYC, Intel Xeon)."]}